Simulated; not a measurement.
{"formula": "La3IrAu", "space_group": "P-1", "property": "relaxed structure and formation energy", "method": {"name": "r²SCAN", "program": "dft", "known_error": "On alloys and other crystals with few anions or none in our tests, it missed measured formation enthalpies by 0.05 eV per atom and volumes by 1.5% on average. Its competing phases and elements may have used any of our builds. Put on one zero, their energies agreed within 0.13 meV per atom in nine of ten, but about one magnetic run in fifty ended in another state."}, "notes": ["DFT took every step of the relaxation. No distortion of lower symmetry was looked for, except any that an order of spins or orbitals brings, so the crystal may be unstable against one.", "The values with spin–orbit coupling rest on a further run, with no atom moved. All the others leave it out.", "The hull is built from a list of measured and predicted phases of these elements, in the same method. Most of those were relaxed by a learned potential and then loosely by DFT, which in a few left the potential's cell as it was.", "In our tests the cohesive energies of 22 transition metals missed by 0.4 eV per atom on average, and a compound carries its elements' errors in proportion.", "The states at the Fermi level are averaged over about 0.1 eV.", "A label such as La1 counts that element's sites, in the structure's order.", "The formation energy is relative to double hcp La, fcc Ir and fcc Au."], "caution": "Some of these results are doubtful; see the notes after them.", "structure": {"cell": {"a": 5.771, "b": 7.368, "c": 7.97, "alpha": 69.98, "beta": 79.53, "gamma": 68.02}, "sites": [["La", "2i", 0.0436, 0.1196, 0.167], ["La", "2i", 0.357, 0.2091, 0.6878], ["La", "2i", 0.3625, 0.4563, 0.2269], ["Ir", "2i", 0.4179, 0.8312, 0.9754], ["Au", "2i", 0.1368, 0.6963, 0.5182]], "relaxed_in": "r²SCAN", "before_relaxation": {"source": "a calculated one from the Alexandria database", "space_group": "P-1", "cell": {"a": 5.918, "b": 6.986, "c": 8.276, "alpha": 70.32, "beta": 80.67, "gamma": 65.48}, "sites": [["La", "2i", 0.0485, 0.1472, 0.1433], ["La", "2i", 0.3317, 0.2092, 0.6729], ["La", "2i", 0.3812, 0.4666, 0.2298], ["Ir", "2i", 0.4218, 0.8368, 0.9712], ["Au", "2i", 0.1439, 0.7467, 0.5054]]}}, "values": {"formation_energy_eV_per_atom": -0.719, "energy_above_hull_meV_per_atom": 61, "cohesive_energy_eV_per_atom": 5.19, "band_gap_eV": 0.0, "states_at_fermi_level_per_eV_per_atom": 0.73, "unenhanced_sommerfeld_coefficient_mJ_per_K2_per_mol_of_atoms": 1.71, "density_g_per_cm3": 9.08, "volume_Å3_per_atom": 29.47, "magnetic_order": "none", "formation_energy_with_spin_orbit_eV_per_atom": -0.715, "band_gap_with_spin_orbit_eV": 0.0, "states_at_fermi_level_with_spin_orbit_per_eV_per_atom": 0.77, "dimensions_of_bonding": 3, "is_polar": false, "nearest_neighbours_Å": {"La–Ir": 2.88, "La–Au": 3.09}, "neighbours": {"La1": "3 Ir (1 at 2.93, 1 at 3.02 and 1 at 3.22 Å), 2 Au at 3.09 and 3.34 Å and 7 La at 3.53 to 3.95 Å", "La2": "2 Ir at 2.88 and 3.07 Å, 3 Au (1 at 3.20, 1 at 3.27 and 1 at 3.28 Å) and 6 La at 3.50 to 4.03 Å", "La3": "2 Ir at 2.88 and 2.90 Å (102° apart), 3 Au (1 at 3.19, 1 at 3.45 and 1 at 3.52 Å) and 7 La at 3.50 to 4.03 Å", "Ir": "7 La at 2.88 to 3.22 Å and 1 Ir at 3.13 Å", "Au": "8 La at 3.09 to 3.52 Å"}, "shortest_distances_of_other_pairs_Å": {"Au–Au": 3.89}, "lowest_mixture_of_other_formulas": [{"formula": "La5IrAu2", "space_group": "Pnma", "share_of_atoms": 0.533, "formation_energy_eV_per_atom": -0.747, "structure_is_by_analogy": true}, {"formula": "La4Ir2Au", "space_group": "Pnma", "share_of_atoms": 0.467, "formation_energy_eV_per_atom": -0.819, "structure_is_by_analogy": true}], "energy_above_that_mixture_meV_per_atom": 61}, "notes_on_the_results": {"notes": ["Started from a learned potential's guess instead, DFT relaxes the crystal into another form, which isn't clearly lower.", "Another structure of this formula, one built by analogy with a form of La₃IrSb, in space group Pnma, lies 53 meV per atom below the crystal. That structure has a formation energy of −0.773 eV per atom and 29.6 Å³ per atom, and is listed with 20 atoms in its primitive cell. On its own mesh of k-points, that structure's gap is zero in r²SCAN.", "No lower state came from starting with parallel or opposed spins."]}, "run_times": {"relaxation_and_ground_state": ["The learned potential PET-MAD, first guess at the structure, which DFT may not use (10 atoms): 11 s on 4 vCPUs (AMD EPYC).", "r²SCAN single point, 2 runs (10 atoms, 40 k-points, spin-polarised): 74 to 81 s each on 4 vCPUs (Intel Xeon).", "r²SCAN single point, 29 runs (10 atoms): from 10 s (120 k-points, light settings) to 2.3 min (120 k-points, spin-polarised, light settings) on 16 vCPUs, summing to 21 min.", "r²SCAN relaxation, 4 runs (10 atoms): from 11 s (60 k-points, 2 steps) to 4.7 min (140 k-points, spin-polarised, 14 steps) on 16 vCPUs, summing to 6.0 min.", "r²SCAN single point with band energies (10 atoms, 168 k-points, bands at 454 k-points): 48 s on 16 vCPUs (Intel Xeon).", "r²SCAN single point with density of states (10 atoms, 72 k-points, 576-point k-mesh for the density of states): 28 s on 16 vCPUs (Intel Xeon).", "r²SCAN+SOC single point with density of states (10 atoms, 72 k-points, 576-point k-mesh for the density of states): 96 s on 16 vCPUs (Intel Xeon).", "Together these used 8.3 vCPU-hours."]}}